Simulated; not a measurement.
{"formula": "Mg2OSe", "space_group": "Pmmn", "property": "point defect", "of": {"defect": "Co on Mg's site", "site": ["Mg", "2a", 0.25, 0.25, 0.1697]}, "method": {"name": "r²SCAN supercell at one k-point, searched from several starting structures in PBEsol, corrected for its size, and set against HSE06's band edges", "program": "VASP 6.6.1, with our DFT code for the band edges and the permittivity, and pydefect 0.10.1 for the correction", "known_error": "Twenty-nine levels of Ti to Cu, nearly all in tetrahedral semiconductors, were 0.2 eV from measured ones on average, but both in gaps of over 3.5 eV were 0.8 too high; formation energies were 0.5 eV off for Schottky and Frenkel pairs, nearly all in halides, and a like calculation of neutral oxygen vacancies was 0.8 eV off."}, "notes": ["Aligned by the mean electrostatic potential, HSE06's valence-band top lies 0.36 eV below r²SCAN's, and its conduction-band bottom 0.12 eV below r²SCAN's, whose gap is 3.33 eV with the supercell's settings. Unless it is said below, a deep level stays put while those edges move, so its depth changes by that edge's shift.", "Where Co has a partly filled d or f shell, its levels are less sure, since r²SCAN misplaces such a shell.", "The remaining notes are on the crystal's structure and ground state.", "The gap in r²SCAN is typically 20 to 30% too narrow, by our tests."], "caution": "Some of these results are doubtful; see the notes after them.", "values": {"host_band_gap_eV": 3.57, "stable_charges": [1, 0, -1], "transition_levels": [{"charges": "+1/0", "above_valence_band_eV": 0.47, "below_conduction_band_eV": 3.1}, {"charges": "0/-1", "above_valence_band_eV": 2.13, "below_conduction_band_eV": 1.44}], "formation_energy_with_fermi_level_at_valence_band_top_eV": {"+1": 0.15, "0": 0.61, "-1": 2.75, "-2": 6.6, "-3": 10.83}, "formation_energy_with_fermi_level_in_mid_gap_eV": 0.61, "growth_for_these_energies": {"favours_the_defect": "most", "chemical_potentials_from_elements_at_0_K_eV": {"Co": 0.0, "Mg": -2.34}, "in_equilibrium_with": ["the phases into which the crystal would decompose, in its place", "solid MgSe from the Materials Project", "solid CoSe (structure by analogy)"]}, "unpaired_electrons": {"+1": 0, "0": 3, "-1": 2}, "capture_of_a_carrier": {"charge_before": -1, "captures": "hole", "zero_phonon_line_eV": 2.13, "relaxation_energy_eV": 0.46, "mean_phonon_energy_meV": 43, "huang_rhys_factor": 10.6, "classical_barrier_to_nonradiative_capture_eV": 1.53, "emission_peak_if_radiative_eV": 1.67, "emission_width_at_300_K_eV": 0.4}}, "structure": {"origin_choice": 2, "cell": {"a": 3.684, "b": 4.047, "c": 8.092}, "sites": [["Mg", "2a", 0.25, 0.25, 0.1697], ["Mg", "2b", 0.25, 0.75, 0.4538], ["O", "2a", 0.25, 0.25, 0.4237], ["Se", "2a", 0.25, 0.25, 0.8339]], "relaxed_in": "r²SCAN", "starting_structure": "a calculated one from the Alexandria database"}, "ground_state": {"method": "r²SCAN", "program": "our DFT code", "energy_above_hull_meV_per_atom": 71, "magnetic_order": "none"}, "notes_on_the_results": {"notes": ["Charges from +3 to −3 were calculated, in a supercell of 64 atoms whose images lie 10.9 Å apart. There, at one mean-value k-point, away from Γ, VASP relaxed 36 defect structures with PBEsol, and then, with r²SCAN, the best at each charge that the defect held. A relaxation stops, often at its first step in the second functional, once it is predicted to gain under 4 meV more in the first or 8 meV in the second, and that gain is counted. One that runs out of steps may have up to 50 meV left. The size correction (after Kumagai and Oba) uses a static permittivity of 12.6 to 15.2 by axis. Of two sites it is on the one that is lowest at a charge of +1, by 1.16 eV in PBEsol. Its other charges were started only there, and on another site its levels may differ.", "At a charge of +1, it has 1 O at 2.05 Å and 5 Se at 2.48 to 2.53 Å, where Mg had 1 O at 2.06 Å and 5 Se at 2.73 Å. At a charge of 0, with three unpaired electrons and 90% of the atoms' spin on one Co, it has 1 O at 2.09 Å and 5 Se at 2.61 to 2.70 Å, where Mg had 1 O at 2.06 Å and 5 Se at 2.73 Å. At a charge of −1, with two unpaired electrons and 96% of the atoms' spin on one Co, it has 1 O at 2.23 Å and 5 Se at 2.62 to 2.74 Å, where Mg had 1 O at 2.06 Å and 5 Se at 2.73 Å.", "These energies put the crystal 71 meV per atom above its competing phases of other formulas, so it is taken as level with them, which narrows the chemical potentials' range or fixes them.", "At a charge of −1 the defect can capture a hole from the valence-band top, which frees 2.13 eV. The atoms then move, by 1.3 amu^½ Å in mass-weighted distance, and give 0.46 eV to phonons, so the emission peaks at 1.67 eV. Of that relaxation, 0.28 eV is the correction for the cell's size, mostly for the ions' polarisation beyond it. The motion and its forces are only those within the cell. By the forces that set off that motion, the phonons' mean energy is 43 meV, and so the Huang–Rhys factor is 11. That makes the band 0.33 eV wide at half its height in the cold, and 0.40 eV at 300 K. The two states' parabolas cross 1.5 eV up, which is the classical barrier to capture without light. Any error in HSE06's gap passes into these energies. Stiff modes rule the phonons' mean energy, so the Huang–Rhys factor is a lower bound. This isn't the light of a transition within Co's own d or f shells, which wasn't calculated. In our tests in GaN, this method's emission peaks were 0.15 to 0.9 eV too low.", "O₂ is taken as no richer than at 1000 K and 1 bar, and all else is at 0 K. With the Fermi level less than 0.82 eV below the conduction-band bottom its energy is below zero, so it would form until it had pushed the Fermi level back. No growth is in equilibrium with so unstable a crystal. Its own atoms' chemical potentials are on average 0.07 eV higher than those that are used, and one element's may be many times that, which would shift the formation energies, but not the levels.", "Only the nearest neighbours are listed, so longer bonds may be left out. HSE06 often makes so wide a gap too narrow, by a few tenths of an eV or, in the widest, by over 2 eV, so levels may lie further from one edge or both than is given, and one just inside the true gap may be missed. The edges' error also passes into the formation energies of charged states, and of those with a shallow or localised carrier."]}, "run_times": {"this_property": ["Our DFT code, r²SCAN single point (8 atoms, 72 k-points): 5 s on 4 vCPUs (Intel Xeon 6975P-C).", "Our DFT code, HSE06 single point with band energies (8 atoms, 75 k-points, bands at 3 k-points): 28 s on 16 vCPUs (Intel Xeon).", "Our DFT code, r²SCAN single point with band energies (8 atoms, 160 k-points, bands at 4 k-points): 5 s on 4 vCPUs (AMD EPYC 9R45).", "Our DFT code, r²SCAN DFPT Γ-point phonons, permittivity and Born charges with their ground state (8 atoms, 72 k-points, 500-point k-mesh for the density and further k-points of its own for the field's response): 26 s on 16 vCPUs (AMD EPYC).", "pydefect, finite-size charge corrections, 43 runs: 2 to 3 s each on 4 vCPUs, summing to 1.8 min.", "Its runs, timed or not, include those on the perfect crystal, and any on an element, but not those behind its hull of competing phases."]}}